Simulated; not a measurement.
{"material": "amorphous SiO₂/largely crystalline HfO₂ with an oxide layer of Ac", "family": "dipole layers between amorphous silica and largely crystalline hafnia", "design": {"dopant": "Ac", "codopant": null, "share": 50}, "added_cations_1e14_per_cm2": {"Ac": 7.26}, "method": "Learned potentials made this structure. NEP89 quenched the two films, and PET-MAD relaxed them, and then, with every mass set to 25 u, melted the middle of the stack at 5000 K, held it at 3200 K for 4.5 ps, cooled it to 1400 K in 9 ps and then to 100 K, and relaxed it. r²SCAN at 500 eV (PAW, Γ point, dipole correction) then relaxed it for up to 12 steps, towards 0.12 eV/Å. Atoms tagged 0 stayed where the potentials put them, and those tagged 2 moved as one body. The undoped stacks' and crystalline oxides' values were calculated beforehand in the DFT code, with the same PAW files. A threshold shift is the vacuum step of a blank, which is the same stack with a layer of HfO₂, less this stack's.", "check_against_measurements": "This method missed its check: for six elements, differences between mean shifts were 0.32 V off, where 0.25 was allowed and predicting no change gives 0.44. That supports a large change's direction, and not its size. The other quantities are unchecked. No measured shift was compared for Ac.", "limits": "There is no silicon channel, gate metal or fixed charge, and the layer was put at the interface by hand. The potentials have no explicit long-range electrostatics. PET-MAD's energies favour large dipoles more than r²SCAN's do, so it probably exaggerates differences between layers. The slab's free faces can set its gap. The melt's height is fixed by an assumed volume for each oxide, which the added thickness mostly repeats.", "note": "This is one small glass. Its step scatters from glass to glass by 0.6 to 1.2 V, depending on the layer, so only the mean of many is a prediction. A state's shares are as the DFT code divides it among the atoms, and another division would give other shares.", "zero_of_the_shifts": "The blank only adds HfO₂ to HfO₂, which should shift nothing, yet its vacuum step lies 0.26 ± 0.05 V from that of the stack with no layer, for an unknown cause. So the zero of these shifts is unsure by about that much, and those from the blank were mostly more negative than the measured ones.", "threshold_shift_of_all_cells_V": {"mean": -0.705, "standard_error": 0.076, "cells": 128, "mean_from_the_stack_with_no_layer": -0.44}, "r2SCAN": {"vacuum_step_hafnia_less_silica_eV": -1.772, "slab_gap_eV": 3.482, "highest_filled_state_shares": {"O": 0.94, "Si": 0.03, "Hf": 0.0, "Ac": 0.03}, "lowest_empty_state_shares": {"O": 0.48, "Si": 0.0, "Hf": 0.52, "Ac": 0.0}, "threshold_shift_V": 0.077, "largest_force_left_eV_per_angstrom": 0.15, "dopants": {"Ac": {"effective_coordination_number": 6.06, "oxygen_bond_angstrom": 2.555, "share_of_its_oxygens_on_Si": 0.41, "share_of_its_oxygens_on_Hf": 0.73}}, "Si_O_Si_bridges": 41, "oxygens_on_one_Si": 14, "O_O_bonds": 0}, "structure_from_the_learned_potentials": {"cell_angstrom": [10.5, 10.5, 30.0], "elements": "O O O O O Si Si O O O O O O O Si O O Si O O O Si Si Si Si O O Si O O O Si O Si O O O O O O O Si O O O Si O Si O O Si Si O O Si O Si O O Si Si O O O Si O Si O O Si O Si O O O O Hf Hf O Hf Hf O O O O O O O O Hf O O Hf Hf O Hf O Hf Hf O O O Hf O Hf Hf O Hf O Hf O O O O Hf O Hf Hf O Hf O Hf O Hf O O O O O O O O O O O O O O O Hf Hf Hf O O O O Ac O O O Ac Ac O Ac O Ac O Ac O O Ac Ac O O", "tags": "00010000110000011110000101110100111110010010011010111110110100111001111021121221221111122221212221111121122211212212122211121112221211222121211211111111111111111111", "positions_angstrom": [[8.595, 2.858, 5.39], [7.49, 2.323, 7.7], [4.572, 2.184, 7.985], [5.072, 6.162, 11.868], [8.938, 7.068, 8.642], [7.246, 3.088, 6.291], [4.482, 1.883, 6.396], [7.182, 4.684, 6.574], [10.478, 4.512, 11.85], [4.66, 0.132, 9.745], [0.291, 10.341, 8.055], [3.583, 8.041, 5.938], [9.866, 8.601, 6.349], [5.073, 6.066, 6.502], [10.054, 2.414, 5.992], [2.752, 7.108, 12.049], [2.36, 9.359, 10.588], [4.633, 1.768, 9.608], [6.043, 2.196, 10.413], [5.875, 2.416, 5.712], [7.478, 7.368, 6.54], [3.532, 6.531, 6.542], [8.811, 2.454, 8.622], [7.74, 8.87, 15.98], [6.568, 6.095, 7.077], [9.104, 3.732, 9.577], [4.532, 8.086, 10.073], [5.676, 3.44, 14.451], [2.935, 6.519, 8.063], [3.42, 2.226, 10.556], [10.207, 0.818, 5.654], [3.209, 9.513, 6.526], [2.862, 4.575, 12.755], [9.762, 9.242, 12.042], [8.548, 8.507, 12.76], [4.203, 3.207, 15.113], [8.966, 1.142, 9.534], [2.65, 5.409, 5.729], [6.499, 6.269, 8.698], [6.572, 0.571, 12.577], [4.184, 0.282, 6.15], [2.167, 3.931, 6.27], [0.779, 5.487, 9.582], [8.343, 9.506, 8.167], [10.048, 2.59, 7.602], [7.751, 6.684, 9.676], [5.415, 2.918, 12.881], [9.527, 10.202, 9.064], [8.674, 5.838, 10.733], [0.786, 3.398, 5.566], [3.477, 5.682, 11.754], [5.457, 7.669, 11.307], [9.698, 9.354, 10.405], [5.425, 8.674, 12.57], [2.018, 8.55, 11.961], [2.064, 4.099, 7.904], [3.664, 9.38, 9.62], [4.578, 0.126, 14.248], [1.741, 9.798, 5.93], [9.982, 4.848, 10.358], [8.673, 8.107, 7.373], [3.147, 9.31, 8.128], [3.316, 5.15, 10.231], [7.37, 4.257, 19.555], [5.856, 9.936, 13.523], [3.262, 2.797, 5.865], [2.335, 5.307, 8.975], [6.987, 7.595, 10.784], [7.961, 2.767, 12.388], [6.575, 2.126, 11.958], [10.138, 0.149, 12.708], [0.245, 10.005, 6.465], [4.054, 2.704, 24.543], [5.699, 2.404, 20.904], [8.019, 9.739, 19.771], [1.612, 2.703, 24.604], [0.484, 1.003, 20.346], [2.761, 4.453, 24.178], [9.262, 7.952, 22.589], [8.899, 0.907, 17.872], [0.173, 6.202, 23.079], [9.302, 9.708, 24.539], [5.601, 5.864, 20.977], [7.486, 7.256, 19.867], [9.699, 6.165, 20.746], [2.454, 9.616, 13.095], [4.458, 7.667, 19.126], [9.302, 2.707, 24.542], [6.86, 2.705, 24.596], [2.76, 0.953, 24.177], [6.541, 0.955, 22.778], [5.488, 4.47, 17.656], [8.007, 4.454, 24.17], [5.152, 4.001, 19.52], [1.612, 9.701, 24.602], [0.175, 2.704, 23.073], [9.264, 0.961, 22.586], [4.178, 0.877, 20.225], [7.379, 1.035, 20.558], [2.891, 0.066, 16.43], [3.411, 4.977, 19.726], [2.361, 0.244, 20.19], [2.761, 7.952, 24.179], [0.937, 2.69, 13.973], [0.237, 6.648, 16.281], [5.423, 6.205, 23.069], [6.537, 4.455, 22.78], [8.008, 7.954, 24.171], [6.733, 8.749, 17.261], [0.851, 4.593, 13.631], [4.013, 0.955, 22.592], [8.505, 7.462, 15.679], [6.861, 6.205, 24.595], [4.054, 9.707, 24.549], [6.14, 8.821, 19.138], [4.012, 7.959, 22.592], [9.392, 8.147, 20.112], [8.01, 0.955, 24.169], [1.289, 0.954, 22.788], [0.176, 9.702, 23.072], [1.84, 6.362, 17.534], [7.729, 5.517, 20.909], [1.788, 7.116, 20.25], [5.423, 2.704, 23.07], [9.657, 5.24, 14.637], [0.677, 2.853, 20.952], [10.5, 9.637, 20.983], [1.287, 4.455, 22.792], [1.614, 6.202, 24.61], [4.057, 6.205, 24.546], [9.055, 1.746, 19.866], [6.862, 9.706, 24.597], [0.3, 0.504, 18.414], [4.068, 7.831, 15.537], [9.258, 4.461, 22.587], [4.01, 4.459, 22.589], [9.302, 6.204, 24.551], [6.904, 1.248, 18.575], [1.289, 7.949, 22.79], [2.829, 9.202, 15.046], [5.423, 9.706, 23.074], [3.637, 6.758, 20.601], [4.605, 10.195, 18.65], [6.539, 7.956, 22.78], [0.486, 8.141, 12.182], [10.186, 8.031, 18.366], [9.104, 1.594, 14.171], [9.113, 2.425, 16.732], [6.744, 2.482, 15.232], [5.677, 10.013, 20.908], [4.941, 1.221, 16.748], [1.956, 8.987, 18.281], [9.875, 5.328, 17.559], [7.979, 6.368, 13.32], [8.685, 10.183, 16.245], [2.998, 1.864, 12.82], [6.814, 9.366, 14.703], [7.843, 4.453, 16.874], [1.154, 8.451, 15.868], [4.076, 2.383, 18.889], [0.889, 4.941, 19.408], [3.765, 5.661, 16.228], [6.221, 4.965, 14.634], [1.641, 5.781, 15.027]]}, "structure_after_r2SCAN": {"cell_angstrom": [10.5, 10.5, 30.0], "elements": "O O O O O Si Si O O O O O O O Si O O Si O O O Si Si Si Si O O Si O O O Si O Si O O O O O O O Si O O O Si O Si O O Si Si O O Si O Si O O Si Si O O O Si O Si O O Si O Si O O O O Hf Hf O Hf Hf O O O O O O O O Hf O O Hf Hf O Hf O Hf Hf O O O Hf O Hf Hf O Hf O Hf O O O O Hf O Hf Hf O Hf O Hf O Hf O O O O O O O O O O O O O O O Hf Hf Hf O O O O Ac O O O Ac Ac O Ac O Ac O Ac O O Ac Ac O O", "tags": "00010000110000011110000101110100111110010010011010111110110100111001111021121221221111122221212221111121122211212212122211121112221211222121211211111111111111111111", "positions_angstrom": [[8.595, 2.858, 5.39], [7.49, 2.323, 7.7], [4.572, 2.184, 7.985], [5.143, 6.212, 11.81], [8.938, 7.068, 8.642], [7.246, 3.088, 6.291], [4.482, 1.883, 6.396], [7.182, 4.684, 6.574], [10.627, 4.559, 11.759], [4.678, 0.169, 9.736], [0.291, 10.341, 8.055], [3.583, 8.041, 5.938], [9.866, 8.601, 6.349], [5.073, 6.066, 6.502], [10.054, 2.414, 5.992], [2.872, 7.228, 12.064], [2.387, 9.408, 10.572], [4.686, 1.803, 9.598], [6.147, 2.202, 10.294], [5.875, 2.416, 5.712], [7.478, 7.368, 6.54], [3.532, 6.531, 6.542], [8.811, 2.454, 8.622], [8.043, 8.964, 15.868], [6.568, 6.095, 7.077], [9.122, 3.745, 9.546], [4.582, 8.14, 10.049], [5.827, 3.458, 14.308], [2.935, 6.519, 8.063], [3.512, 2.328, 10.537], [10.207, 0.818, 5.654], [3.209, 9.513, 6.526], [2.984, 4.733, 12.877], [9.812, 9.254, 12.016], [8.59, 8.502, 12.694], [4.381, 3.132, 15.002], [8.971, 1.143, 9.53], [2.65, 5.409, 5.729], [6.499, 6.269, 8.698], [6.783, 0.61, 12.446], [4.184, 0.282, 6.15], [2.167, 3.931, 6.27], [0.758, 5.533, 9.481], [8.343, 9.506, 8.167], [10.048, 2.59, 7.602], [7.764, 6.675, 9.663], [5.558, 2.933, 12.751], [9.527, 10.202, 9.064], [8.687, 5.813, 10.702], [0.786, 3.398, 5.566], [3.532, 5.77, 11.775], [5.519, 7.728, 11.271], [9.738, 9.33, 10.372], [5.582, 8.717, 12.545], [2.076, 8.638, 11.971], [2.064, 4.099, 7.904], [3.688, 9.419, 9.613], [4.809, 0.179, 14.14], [1.741, 9.798, 5.93], [10.02, 4.857, 10.312], [8.673, 8.107, 7.373], [3.147, 9.31, 8.128], [3.26, 5.202, 10.277], [7.703, 4.363, 19.367], [6.098, 9.997, 13.427], [3.262, 2.797, 5.865], [2.335, 5.307, 8.975], [7.042, 7.631, 10.738], [8.084, 2.866, 12.186], [6.722, 2.162, 11.822], [10.198, 0.17, 12.634], [0.245, 10.005, 6.465], [4.524, 2.808, 24.449], [6.119, 2.523, 20.815], [8.432, 9.823, 19.653], [2.082, 2.807, 24.51], [0.881, 1.09, 20.232], [3.232, 4.557, 24.084], [9.732, 8.056, 22.496], [9.31, 0.979, 17.758], [0.643, 6.306, 22.986], [9.773, 9.812, 24.446], [6.029, 5.964, 20.904], [7.872, 7.358, 19.77], [10.056, 6.257, 20.638], [2.541, 9.709, 13.084], [4.836, 7.778, 19.144], [9.772, 2.811, 24.448], [7.331, 2.809, 24.503], [3.231, 1.057, 24.083], [7.012, 1.059, 22.685], [5.715, 4.522, 17.449], [8.478, 4.558, 24.077], [5.521, 4.077, 19.32], [2.082, 9.805, 24.508], [0.645, 2.808, 22.98], [9.734, 1.065, 22.492], [4.595, 0.969, 20.162], [7.765, 1.135, 20.416], [3.332, 0.08, 16.417], [3.806, 5.035, 19.653], [2.778, 0.364, 20.143], [3.231, 8.056, 24.086], [1.123, 2.771, 13.958], [0.496, 6.986, 16.444], [5.893, 6.309, 22.976], [7.008, 4.559, 22.686], [8.478, 8.058, 24.078], [7.057, 8.835, 17.169], [0.836, 4.641, 13.618], [4.484, 1.059, 22.498], [8.818, 7.55, 15.595], [7.332, 6.309, 24.501], [4.525, 9.811, 24.455], [6.529, 8.902, 19.057], [4.483, 8.063, 22.499], [9.781, 8.247, 20.049], [8.481, 1.059, 24.075], [1.76, 1.058, 22.694], [0.647, 9.806, 22.979], [2.2, 6.5, 17.478], [8.1, 5.59, 20.734], [2.185, 7.156, 20.252], [5.894, 2.808, 22.977], [9.463, 4.767, 14.358], [1.079, 2.929, 20.879], [10.931, 9.723, 20.89], [1.758, 4.559, 22.698], [2.084, 6.306, 24.516], [4.527, 6.309, 24.452], [9.46, 1.813, 19.766], [7.332, 9.81, 24.504], [0.729, 0.626, 18.304], [4.338, 7.819, 15.364], [9.729, 4.565, 22.493], [4.48, 4.563, 22.496], [9.773, 6.308, 24.457], [7.29, 1.326, 18.477], [1.76, 8.053, 22.697], [3.18, 9.285, 14.968], [5.893, 9.81, 22.98], [4.034, 6.78, 20.557], [4.996, 10.272, 18.615], [7.009, 8.06, 22.687], [0.56, 8.178, 12.179], [10.583, 8.122, 18.307], [9.278, 1.78, 14.045], [9.416, 2.498, 16.638], [6.968, 2.578, 15.066], [6.129, 10.108, 20.841], [5.327, 1.3, 16.655], [2.494, 9.093, 18.258], [10.164, 5.444, 17.486], [7.994, 6.321, 13.188], [9.003, 10.252, 16.163], [3.129, 1.92, 12.833], [7.069, 9.512, 14.645], [8.152, 4.554, 16.642], [1.522, 8.664, 15.89], [4.458, 2.438, 18.812], [1.264, 5.041, 19.282], [3.881, 5.611, 15.877], [6.218, 5.028, 14.482], [1.472, 5.939, 14.983]]}, "run_times": ["melt and quench of 2 cells with the learned potential PET-MAD, 64 runs (164 atoms): 2,915 to 5,634 s each on 4 vCPUs (AMD EPYC, Intel Xeon).", "r²SCAN relaxation, 128 runs (164 atoms): 361 to 2,056 s each on 16 vCPUs (AMD EPYC, Intel Xeon).", "HSE06 single point, 4 runs (164 atoms): 862 to 1,192 s each on 16 vCPUs (AMD EPYC)."]}